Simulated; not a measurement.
{"formula": "BaCa3Se4", "space_group": "P4/mmm", "property": "lattice thermal conductivity", "of": {"temperature_K": 300}, "method": {"name": "the phonons' Boltzmann equation with three-phonon, four-phonon and isotope scattering, and wave-like tunnelling between branches, on forces from r²SCAN+rVV10", "program": "The DFT code, phono3py 4.13 and FourPhonon 1.3, with our own scripts for the force constants", "known_error": "In our test of r²SCAN near 300 K on 7 crystals with such strongly damped phonons, it was typically a factor of 1.4 from the measured value, and mostly too low."}, "notes": ["Ba and Ca are ordered here on sites with like surroundings, over which a real sample may mix them at random. The conductivity is the ordered model's. Scattering by disorder is left out, so the disordered alloy's may be several times lower, above all where it mixes unlike masses.", "The conductivity is a mean over directions, for the perfect lattice as it is at 0 K, whether or not that survives to this temperature.", "The force constants were fitted to the forces in 90 randomly displaced supercells, with Born charges found by perturbation theory with r²SCAN.", "The strongest bonds set the cubic forces' share, which says little of a loosely held atom.", "The carriers' medians are weighted by the heat that each mode carries, and that of the free path needn't be the product of the other two. These medians follow whichever modes still carry the heat, so more scattering can raise them.", "Branches are counted from the lowest at each wavevector.", "The phonons' mesh has 1,445 wavevectors, and a listed mode's share of the heat is that of all its equivalent wavevectors together. The modes nearest Γ also stand for the longer waves that the mesh misses, so their shares, and those of the lowest frequencies, depend on the mesh.", "Tunnelling between branches is in the conductivity, and is left out of the shares of the heat and of the medians.", "An element's sites are numbered in the order in which the structure lists them.", "Wavevectors q are in the reciprocal axes of the conventional cell.", "The remaining notes are on the crystal's structure and ground state.", "The gap in r²SCAN+rVV10 is typically 20 to 30% too narrow, by our tests."], "caution": "Some of these results are doubtful; see the notes after them.", "values": {"conductivity_W_per_m_K": 4.0, "conductivity_by_axis_W_per_m_K": {"a": 4.7, "b": 4.7, "c": 2.5}, "isotopically_pure_conductivity_W_per_m_K": 4.1, "conductivity_in_100_nm_grains_W_per_m_K": 2.6, "conductivity_by_axis_within_one_100_nm_grain_W_per_m_K": {"a": 3.2, "b": 3.2, "c": 1.3}, "frequency_below_which_heat_is_carried_in_100_nm_grains_cm-1": {"50%": 76, "90%": 114}, "percent_of_heat_by_the_lowest_three_branches_in_100_nm_grains": 45, "lattice_thermal_diffusivity_mm2_per_s": 2.9, "isochoric_heat_capacity_MJ_per_m3_K": 1.39, "heat_carriers": {"median_free_path_nm": 26, "median_speed_km_per_s": 2.3, "median_lifetime_ps": 9.9, "percent_of_heat_capacity_that_carries_half_the_heat": 1.6}, "frequency_below_which_heat_is_carried_cm-1": {"50%": 47, "90%": 106}, "percent_of_heat_by_frequency_cm-1": {"0 to 20": 22, "20 to 40": 21, "40 to 60": 14, "60 to 80": 12, "80 to 100": 16, "100 to 120": 8, "120 to 140": 1, "over 140": 4}, "percent_of_heat_by_branch": {"1": 32, "2": 14, "3": 16, "4": 9, "5": 4, "6": 3, "7 to 24": 22}, "modes_that_carry_the_most_heat": [{"branch": 1, "at": "q = (1/17, 0, 0)", "equivalent_wavevectors": 4, "frequency_cm-1": 11, "speed_km_per_s": 2.3, "lifetime_ps": 590, "percent_of_heat": 7.0}, {"branch": 1, "at": "q = (1/17, 1/17, 1/5)", "equivalent_wavevectors": 8, "frequency_cm-1": 19, "speed_km_per_s": 2.2, "lifetime_ps": 160, "percent_of_heat": 2.9}, {"branch": 1, "at": "q = (1/17, 1/17, 0)", "equivalent_wavevectors": 4, "frequency_cm-1": 14, "speed_km_per_s": 2.2, "lifetime_ps": 310, "percent_of_heat": 2.8}, {"branch": 1, "at": "q = (0, 0, 1/5)", "equivalent_wavevectors": 2, "frequency_cm-1": 13, "speed_km_per_s": 2.3, "lifetime_ps": 370, "percent_of_heat": 2.8}, {"branch": 2, "at": "q = (0, 0, 1/5)", "equivalent_wavevectors": 2, "frequency_cm-1": 13, "speed_km_per_s": 2.3, "lifetime_ps": 370, "percent_of_heat": 2.8}, {"branch": 2, "at": "q = (1/17, 1/17, 0)", "equivalent_wavevectors": 4, "frequency_cm-1": 15, "speed_km_per_s": 2.2, "lifetime_ps": 260, "percent_of_heat": 2.6}, {"branch": 3, "at": "q = (1/17, 0, 0)", "equivalent_wavevectors": 4, "frequency_cm-1": 20, "speed_km_per_s": 4.5, "lifetime_ps": 47, "percent_of_heat": 2.0}, {"branch": 1, "at": "q = (2/17, 1/17, 0)", "equivalent_wavevectors": 8, "frequency_cm-1": 23, "speed_km_per_s": 2.2, "lifetime_ps": 110, "percent_of_heat": 1.6}], "heat_capacity_weighted_anharmonic_linewidth_percent_of_frequency": 4.3, "that_linewidth_without_four_phonon_scattering_percent": 2.5, "cubic_forces_at_classical_thermal_displacements_percent_of_harmonic": 18, "four_phonon_percent_of_heat_carrying_phonons_scattering": 14, "tunnelling_percent_of_conductivity": 4}, "structure": {"cell": {"a": 4.35, "c": 12.171}, "sites": [["Ba", "1a", 0, 0, 0], ["Ca", "1b", 0, 0, 0.5], ["Ca", "2h", 0.5, 0.5, 0.2586], ["Se", "1c", 0.5, 0.5, 0], ["Se", "1d", 0.5, 0.5, 0.5], ["Se", "2g", 0, 0, 0.2624]], "relaxed_in": "r²SCAN+rVV10", "starting_structure": "a calculated one from the Open Quantum Materials Database"}, "ground_state": {"method": "r²SCAN+rVV10", "program": "dft", "energy_above_hull_meV_per_atom": 78, "magnetic_order": "none"}, "notes_on_the_results": {"notes": ["The conductivity would be 24% higher without four-phonon scattering, and unchanged in the relaxation-time approximation.", "Our own correction for the longest sound waves, which phono3py's mesh samples poorly, gives 10% of the conductivity.", "The grains' walls are taken to scatter every phonon. The conductivity in grains includes 0.18 W/(m K) of tunnelling, which was calculated again with the walls' scattering added to the modes' widths. The values by axis within one grain include tunnelling.", "Tunnelling isn't calculated again for the mean values without four-phonon scattering and with one isotope of each element, but is held at 0.18 W/(m K).", "By the fitted force constants, the lowest optical mode at Γ is 48 cm⁻¹, moving the atoms mostly perpendicular to c, with 49% of its kinetic energy on Se (19% on Se1 and 19% on Se2), 39% on Ba and 11% on Ca; and the lowest mode of the waves that double the cell, at Z, is 29 cm⁻¹, moving the atoms mostly perpendicular to c, with 51% of its kinetic energy on Ba and 41% on Se (28% on Se1 and 13% on Se3). Under 40 cm⁻¹ the fit can be off by tens of cm⁻¹, and can hide a weak instability. A mode can be low because its atoms are heavy, so these shares needn't show which atom is held most loosely.", "At 300 K its phonons are strongly damped. Heat then also shifts their frequencies, which is left out, and can change the value by a third or more.", "A separate calculation of its harmonic spectrum, by frozen waves, found no imaginary mode at its own wavevectors."]}, "run_times": {"this_property": ["Drawing of randomly displaced supercells: 1 s on 4 vCPUs (AMD EPYC).", "r²SCAN+rVV10 single point, 94 runs: from 5 s (24 atoms, 12 k-points) to 37 s (40 atoms, 18 k-points) on 16 vCPUs, summing to 23 min.", "r²SCAN DFPT permittivity and Born charges with their ground state (8 atoms, 72 k-points, further k-points of its own for the field's response): 15 s on 16 vCPUs (Intel Xeon).", "phono3py and FourPhonon, phonon Boltzmann transport with three-phonon scattering and randomly sampled four-phonon processes, after a fit of force constants to given forces (8 atoms, 1,445 three-phonon q-points): 2.9 min on 16 vCPUs (AMD EPYC).", "Together these used 7.0 vCPU-hours."]}}